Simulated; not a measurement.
{"formula": "La7Co2Ag2", "space_group": "Imm2", "property": "optical response and colour of a metal", "method": {"name": "r²SCAN", "program": "dft", "known_error": "In our tests on 21 metals, its reflectance near 633 nm missed the measured one by 4 percentage points in the median, but by 19 to 28 in copper, TiN and AuAl₂, and in an earlier test by 38 in VN."}, "notes": ["The spectrum is that of independent particles, without local fields or spin–orbit coupling. The free electrons' damping isn't calculated, but taken as 0.1 eV. The transitions between bands are smeared by 0.1 eV, and their lifetimes, which would smooth peaks and dips, are left out.", "A reflectance is a flat surface's at normal incidence, and the colour is that of its mirror reflection in daylight. They and ε are means over polarisations. The film is free-standing and has that mean ε, and the sunlight is AM1.5G. The sphere is far smaller than the wavelength, and a value for a range is a mean over photon energy.", "r²SCAN misplaces the f levels of La, so the transitions from or to them are unreliable.", "The lowest plasmon is taken as the first energy at which ε₁ rises through zero with an ε₂ under 2, or under 5 if that zero is sharp. The strongest peak of energy loss can lie far higher. Over 8 eV ε₁ often grazes zero, so the plasmon can be many eV wide, and another zero could have counted. Its energy hasn't been tested against measurement.", "The remaining notes are on the crystal's structure and ground state.", "r²SCAN puts the magnetic metals Cr, Fe and Co too low in energy beside many of their compounds, so one that has been made can seem unstable, most of all where that element is among its competing phases."], "values": {"unscreened_plasma_energy_of_free_electrons_eV": 1.96, "least_unscreened_plasma_energy_over_polarisations_eV": 1.45, "polarisation_of_plasmon_and_onset": "along a", "lowest_plasmon_eV": 10.67, "interband_onset_eV": null, "reflectance_percent": {"450 nm": 58, "550 nm": 61, "633 nm": 64, "650 nm": 64}, "permittivity_at_633_nm": {"ε1": -8.7, "ε2": 21}, "interband_ε2": {"0.5 eV": 114, "0.75 eV": 68, "1 eV": 46, "1.25 eV": 33, "1.5 eV": 28, "2 eV": 20, "3 eV": 11, "5 eV": 3.9}, "plasmonic_quality_−ε1/ε2_at_633_nm": 0.42, "colour_CIELAB": {"L*": 82, "a*": 1, "b*": 3, "C*": 3}, "sunlight_absorbed_by_an_opaque_piece_percent": 35, "daylight_through_a_10_nm_film_percent": 24, "width_of_hyperbolic_range_eV": 0.0, "absorption_of_a_small_sphere_in_water_um2_per_um3": {"400 to 700 nm": 18, "700 to 1350 nm": 4.5}, "mean_interband_ε2_from_800_to_2500_nm": 52}, "structure": {"cell": {"a": 3.848, "b": 15.992, "c": 10.276}, "sites": [["La", "2a", 0, 0, 0], ["La", "4d", 0, 0.1292, 0.4153], ["La", "4d", 0, 0.3166, 0.604], ["La", "4d", 0, 0.3512, 0.2743], ["Co", "4d", 0, 0.2389, 0.9215], ["Ag", "2a", 0, 0, 0.6673], ["Ag", "2b", 0, 0.5, 0.7565]], "relaxed_in": "r²SCAN", "starting_structure": "a calculated one from the Alexandria database"}, "ground_state": {"method": "r²SCAN", "program": "dft", "energy_above_hull_meV_per_atom": 89, "magnetic_order": "none"}, "notes_on_the_results": {"notes": ["The free electrons' plasma energy is 1.96 eV (2.6 along a, 1.4 along b and 1.7 along c). The plasmon is given for light polarised along a, where the crystal conducts best. With the transitions between bands, the lowest plasmon lies at 10.67 eV, where that polarisation's ε₁ rises through zero and ε₂, with the free electrons' part, is 0.69.", "For light polarised along a, the ε₂ of the transitions between bands is already over 1 at 0.3 eV, the lowest energy that is looked at, so no onset is given. A clear window, in which it stays under 1 just above the plasmon, is looked for only where the plasmon lies under 5 eV.", "The absorption of a small sphere of it in water has no strong, clear peak between 0.5 and 5 eV, but rises to 126 μm² per μm³ by 5 eV. The sphere's plasmon needs ε₁ near −3.5 and a small ε₂.", "From 0.3 eV, the lowest energy that is looked at, to 0.41 eV, ε₁ is negative for one polarisation and positive for another. But to count as hyperbolic it has to be larger in size than ε₂ in both, and no such range is 0.05 eV wide. Within that stretch it comes nearest at 0.30 eV, where ε is −54 + 216i along a, 27 + 212i along b and 3.7 + 203i along c."]}, "run_times": {"this_property": ["r²SCAN single point with independent-particle optics (11 atoms, 216 k-points, 108-point k-mesh for the optics, 256 bands, k·p interpolation between the k-points): 4.3 min on 4 vCPUs (AMD EPYC)."]}}